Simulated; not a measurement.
{"formula": "LaIrSn2", "space_group": "Immm", "property": "optical response and colour of a metal", "method": {"name": "r²SCAN", "program": "dft", "known_error": "In our tests on 21 metals, its reflectance near 633 nm missed the measured one by 4 percentage points in the median, but by 19 to 28 in copper, TiN and AuAl₂, and in an earlier test by 38 in VN."}, "notes": ["The spectrum is that of independent particles, without local fields or spin–orbit coupling. The free electrons' damping isn't calculated, but taken as 0.1 eV. The transitions between bands are smeared by 0.1 eV, and their lifetimes, which would smooth peaks and dips, are left out.", "A reflectance is a flat surface's at normal incidence, and the colour is that of its mirror reflection in daylight. They and ε are means over polarisations. The film is free-standing and has that mean ε, and the sunlight is AM1.5G. The sphere is far smaller than the wavelength, and a value for a range is a mean over photon energy. The dip is the lowest clear local minimum from 390 to 750 nm, and its place is only rough.", "r²SCAN misplaces the f levels of La, so the transitions from or to them are unreliable.", "The lowest plasmon is taken as the first energy at which ε₁ rises through zero with an ε₂ under 2, or under 5 if that zero is sharp. The strongest peak of energy loss can lie far higher. Over 8 eV ε₁ often grazes zero, so the plasmon can be many eV wide, and another zero could have counted. Its energy hasn't been tested against measurement."], "values": {"unscreened_plasma_energy_of_free_electrons_eV": 2.76, "least_unscreened_plasma_energy_over_polarisations_eV": 1.75, "polarisation_of_plasmon_and_onset": "along a", "lowest_plasmon_eV": 13.93, "interband_onset_eV": null, "reflectance_percent": {"450 nm": 43, "550 nm": 45, "633 nm": 43, "650 nm": 42}, "permittivity_at_633_nm": {"ε1": 8.6, "ε2": 15}, "dip_in_reflectance": {"wavelength_nm": 670, "reflectance_percent": 42}, "interband_ε2": {"0.5 eV": 39, "0.75 eV": 31, "1 eV": 25, "1.25 eV": 19, "1.5 eV": 17, "2 eV": 15, "3 eV": 14, "5 eV": 11}, "colour_CIELAB": {"L*": 72, "a*": -1, "b*": 1, "C*": 1}, "sunlight_absorbed_by_an_opaque_piece_percent": 51, "daylight_through_a_10_nm_film_percent": 28, "width_of_hyperbolic_range_eV": 0.0, "absorption_of_a_small_sphere_in_water_um2_per_um3": {"400 to 700 nm": 13, "700 to 1350 nm": 6.9}, "mean_interband_ε2_from_800_to_2500_nm": 25}, "structure": {"cell": {"a": 4.682, "b": 9.68, "c": 17.301}, "sites": [["La", "4g", 0, 0.235, 0], ["La", "4i", 0, 0, 0.209], ["Ir", "8l", 0, 0.2502, 0.3535], ["Sn", "4i", 0, 0, 0.4164], ["Sn", "4j", 0.5, 0, 0.081], ["Sn", "8l", 0, 0.339, 0.1984]], "relaxed_in": "r²SCAN", "starting_structure": "a calculated one from the Alexandria database"}, "ground_state": {"method": "r²SCAN", "program": "dft", "energy_above_hull_meV_per_atom": 0, "magnetic_order": "none"}, "notes_on_the_results": {"notes": ["The free electrons' plasma energy is 2.76 eV (4.1 along a, 1.8 along b and 1.8 along c). The plasmon is given for light polarised along a, where the crystal conducts best. That polarisation's ε₁ first rises through zero at 1.20 eV, but with an ε₂ of 12 that is too damped to count as a plasmon. The lowest zero that is sharp, or has little loss, is the plasmon at 13.93 eV.", "For light polarised along a, the ε₂ of the transitions between bands is already over 1 at 0.3 eV, the lowest energy that is looked at, so no onset is given. A clear window, in which it stays under 1 just above the plasmon, is looked for only where the plasmon lies under 5 eV.", "At 633 nm, by axis, ε is 7.3 + 9.5i along a, 15 + 21i along b and 3.6 + 14i along c. Depending on the polarisation, it reflects 35% along a, 49% along b and 44% along c, a contrast of 14 points.", "The absorption of a small sphere of it in water has no strong, clear peak between 0.5 and 5 eV, but rises to 49 μm² per μm³ by 5 eV. The sphere's plasmon needs ε₁ near −3.5 and a small ε₂.", "From 4.03 eV to 4.93 eV, ε₁ is negative for one polarisation and positive for another, and that is the widest of several such stretches. But to count as hyperbolic it has to be larger in size than ε₂ in both, and no such range is 0.05 eV wide. Within that stretch it comes nearest at 4.44 eV, where ε is 1.8 + 12i along a, −3.1 + 13i along b and −0.10 + 10i along c."]}, "run_times": {"this_property": ["r²SCAN single point with independent-particle optics (16 atoms, 192 k-points, 96-point k-mesh for the optics, 291 bands, k·p interpolation between the k-points): 2.1 min on 16 vCPUs (AMD EPYC)."]}}